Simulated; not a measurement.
{"step": "BH3* + I* → BH2* + HI*", "face": "Cu(111)", "about": "Part of a network of reactions for the thermal atomic layer deposition of Cu on itself. The slab was cut from the crystal at rev-vdW-DF2's lattice (a = 3.608 Å), and is 6.2 Å thick, with its lowest 50% of atoms held. In rev-vdW-DF2's tests of this slab with Cl, CO and an adatom, a finer k-mesh than the energies' moved an energy of adsorption by up to 0.02 eV (1.4%), a wider cell (where the site was the same) by 0.03 eV (2.2%), and more held layers by 0.04 eV (3.0%), where the percentages are of those energies' mean size.", "method": "Plane-wave PAW DFT in our DFT code. rev-vdW-DF2 made the structures and vibrations, from starts that learned potentials proposed, and r²SCAN+rVV10, optB88-vdW and RPBE are single points on those structures. optB88-vdW is close kin to rev-vdW-DF2, so their agreement shows little, and RPBE has no dispersion, so it binds large fragments too weakly. A star marks what is adsorbed. Each fragment is alone in its cell on a clean face, where a film that grows is crowded and rough. Energies are electronic, with no zero-point energy unless they say so. The slab is Cu64, with its lowest 32 atoms held, in a cell of 0.90 nm² by 22.5 Å, with a dipole correction. Its k-mesh is 2×2 shifted for structures and 4×4 shifted for energies, which are extrapolated from a Gaussian smearing of 0.2 eV. Each energy had a search for lower electronic states. rev-vdW-DF2's also tested for a magnet, and the other methods have spin only where it found one. Reactants and products are each at their lowest found, and apart, from runs that aren't among those timed here.", "search": "The learned potential PET-MAD began 36 scans and 80 guesses with the bonds half made, and refined the lowest.", "known_errors": ["Against 9 binding energies of H, O and small molecules on Ru, Rh and Ir, derived from measurements, the mean absolute error was 0.33 eV (29% of the mean size) in rev-vdW-DF2, 0.49 (43%) in r²SCAN+rVV10, 0.33 (29%) in optB88-vdW and 0.29 (25%) in RPBE. In rev-vdW-DF2, all of them were too strong. RPBE's error is mostly that of NH₃ and two alkanes, which it binds too weakly or not at all. In rev-vdW-DF2, 7 differences between them of over 0.2 eV (0.61 on average) were 25% off, and 100% had the right sign. So rev-vdW-DF2 missed our pass mark (0.2 eV and 25%, with differences under 50% off and 85% right in sign). Trends between faces are barely tested. No measured case had a halogen, a precursor or a large ligand, or was on Mo or a compound.", "A random 162 steps were searched again on PET-MAD alone, about three times as hard and from another seed. In rev-vdW-DF2 its top was over 0.1 eV lower (about 14% of a typical barrier) in 24, and that much higher in 11. Only 10 of the lower ones were converged saddles that lead to the products, and those were at most 0.5 eV lower.", "As a test of the program alone, VASP made r²SCAN+rVV10 single points on the same structures for 1099 steps of smaller fragments without spin. Its barriers differed from our DFT code's by a mean 0.004 eV (0.6% of their mean size), and by at most 0.03."], "outcome": "Its barrier is unknown, which doesn't show that the step is slow. The search with the potential found no path from these reactants to these products.", "reaction_energy_eV": {"rev-vdW-DF2": 2.05, "r²SCAN+rVV10": 2.38, "optB88-vdW": 2.02, "RPBE": 1.85, "range": "0.53 eV, 26% of their mean size (0.36 eV without RPBE)", "signs": "agree"}, "run_times": ["a search for a fragment's poses with the learned potential PET-MAD (68 atoms): 150 s on 16 vCPUs (Intel Xeon).", "a search for a step's saddles with the learned potential PET-MAD (69 atoms): 674 s on 16 vCPUs (Intel Xeon)."]}